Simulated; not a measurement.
{"series": "Guests making the same hops into vacancies of amorphous Ti₃₅Al₁₅N₅₀, in which only the guest changes", "guest": "Ta", "host": "amorphous Ti₃₅Al₁₅N₅₀", "what": "One Ta atom on a site of Ti, hopping into a vacancy of that site's element beside it. A real glass needn't diffuse by vacancies, which can close up, above all when it's warm.", "method": "Plane-wave PAW DFT in our DFT code, in neutral cells at the host's own lattice, with a Gaussian smearing of 0.1 eV and no vibrational terms. r²SCAN relaxed the atoms to about 0.025 eV/Å, and ran climbing-image elastic bands to 0.06, at the one k-point (¼, ¼, ¼) and without the program's default test that a top has only one unstable direction. Its energies are single points with a search for lower electronic states, on a shifted 2×2×2 mesh, with a smooth cutoff centred on 510 eV, and are extrapolated to no smearing. PBEsol and RPBE have the same structures, scaled to the host's volume in that functional, with no relaxation or search of their own, so a very low barrier can come out negative. They start from r²SCAN's state, or for a foreign guest from V to Ni afresh, with a moment on it.", "search": "The learned potential PET-MAD-S 1.6 tried 24 random vacancies, each with up to three of its nearest like atoms. 23 stayed open at both ends of a hop with a barrier, and each took its easiest such hop. r²SCAN ran 12 of them for the host's own atom, and these are among those that it confirmed. So they aren't a fair sample of all its sites, and probably favour that atom over a guest. A guest starts from that atom's band. The potential also relaxed three bowed paths for it, and r²SCAN ran the lowest that went another way, if that was about as low. Other neighbours' hops, and the vacancy's way back round the guest, weren't tried.", "definitions": "The substitution energy is that of exchanging a host atom for the guest, with both elements as reservoirs. It and the binding count from any lower state to which the host relaxed once its atom was put back (host_settled_by_eV). A vacancy's formation energy is against its own element too. The binding is positive where the guest makes the vacancy cheaper to form. The barrier is the path's top over its start. The activation over the host's own atom is the guest's barrier, less that atom's on the same hop and less the binding. An element's reference is its crystal, relaxed in each functional: body-centred cubic Ta; hexagonal close-packed Ti. A rate is (kT/h) exp(−barrier/kT), with that prefactor assumed, for a guest that is already at the start. It ignores the hop back, and so is no rate of diffusion. Neighbours lie within 0.45 Å of the sum of the two covalent radii. Charges and volumes are Bader's, and are null where the program warned of unstable basins at or beside the guest, and for Be, whose charges proved erratic. Moments are Hirshfeld's, and in a host that is otherwise no magnet a small one on the cell alone may be an artefact. atoms_near lists those within 3.6 Å of the guest, by their x, y and z from it in Å. band is at the one k-point, and gives each image's distance of the guest from its start in Å, and its energy in eV. Of the other bands, an unfinished one was usually stopped as too high, so its top is no saddle, and one to no well ends under 0.05 eV below its top. band's_warnings are the program's own codes. estimated_change_at_a_relaxed_volume_eV comes from the pressures and the bulk modulus, and isn't included in any value.", "lab_check": "This sort of host hasn't been checked. In metallic glasses, changes between guests in the main method's mean activation over the host's own atom missed those in measured activation energies of diffusion by 105% of their size.", "known_errors": "Sites differ, and one guest's barriers in one host scatter by a median 60% of their mean. A missed path leaves a barrier too high. Twice as many bowed paths from another seed moved 48 barriers by a mean of 0.000 eV (0.0% of their mean size). Going from the one k-point to the mesh moved 1309 barriers of voids and vacancies by a mean of 0.05 eV (5% of their mean size), and a 3×3×3 mesh then moved 16 voids' barriers by a mean of 0.02 eV (1% of their mean size). VASP's r²SCAN, on the same structures, differed from 23 barriers by a mean of 0.005 eV (0.5% of their mean size). The test of a top's order left 13 voids' barriers unchanged, 12 of them in metallic glasses. Three more, in trial cells of nitrides, gave no comparison, as the repeat found a lower start. No larger cell was tried.", "the_host": {"cells": "3 periodic cells with no surface, chosen from four or five for a low energy and no strong Bragg peak, though so small a cell can be partly ordered or demixed. Learned potentials quenched them from the melt (NEP89, under 1 GPa, at about 400 K/ps; PET-MAD-S 1.6 at about 200 K/ps), with springs to keep hot anions from pairing. The learned PET-MAD-S 1.6 annealed each briefly and kept whichever of 430 or more local disturbances, swaps of unlike atoms among them, lowered it, and r²SCAN relaxed it to about zero stress. Such a glass can still settle further, and a deposited film can be more porous, less pure or crystalline.", "atoms_in_a_cell": {"Al": 18, "N": 60, "Ti": 42}, "in_r²SCAN_without_spin": {"density_g_cm3": 4.16, "one_cell's_rough_bulk_modulus_GPa": 170, "states_at_the_Fermi_level_per_eV_and_atom": 0.29, "mean_Bader_charges_e": {"Al": 2.34, "N": -1.94, "Ti": 1.77}}}, "over_the_hops": {"on_Ti_sites": {"substitution_energy_eV": {"count": 4, "mean": {"r²SCAN": 1.26, "PBEsol": 1.12, "RPBE": 1.13}, "r²SCAN's_range": [0.72, 1.52], "r²SCAN's_standard_error": 0.18, "methods'_agreement_beyond_0.05_eV": {"on_each_member's_sign": {"agree": 4, "disagree": 0}, "on_each_pair's_order": {"agree": 5, "disagree": 0, "too_close_to_tell": 1}}}, "activation_over_the_host's_own_atom_eV": {"count": 3, "mean": {"PBEsol": 0.0, "RPBE": 0.01}, "r²SCAN's_range": [-0.26, 0.51], "r²SCAN's_standard_error": 0.24, "methods'_agreement_beyond_0.05_eV": {"on_each_member's_sign": {"agree": 3, "disagree": 0}, "on_each_pair's_order": {"agree": 2, "disagree": 0, "too_close_to_tell": 1}}}}}, "hops": [{"hop": 1, "cell": 1, "between_sites_of": "Ti", "doubts": ["Some of these results are doubtful; see the notes after them."], "substitution_energy_eV": {"r²SCAN": 1.52, "PBEsol": 1.38, "RPBE": 1.41}, "barrier_of_the_host's_own_atom_eV": {"r²SCAN": 0.31, "PBEsol": 0.4, "RPBE": 0.37}, "vacancy's_formation_energy_with_no_guest_eV": {"r²SCAN": 3.22, "RPBE": 2.9}, "in_r²SCAN": {"with_no_vacancy": {"distance_from_the_site_Å": 0.1, "neighbours": {"Al": {"count": 1, "shortest_Å": 3.13, "mean_Å": 3.13}, "N": {"count": 4, "shortest_Å": 2.03, "mean_Å": 2.09}, "Ti": {"count": 8, "shortest_Å": 2.85, "mean_Å": 3.08}}, "charge_e": 1.61, "volume_Å³": 16.1, "moment_μB": 0.0, "cell's_moment_μB": 0.5}, "at_the_start": {"neighbours": {"Al": {"count": 1, "shortest_Å": 3.21, "mean_Å": 3.21}, "N": {"count": 4, "shortest_Å": 2.0, "mean_Å": 2.07}, "Ti": {"count": 7, "shortest_Å": 2.81, "mean_Å": 3.1}}, "charge_e": 1.88, "volume_Å³": 15.4, "moment_μB": 0.0, "cell's_moment_μB": 0.3, "atoms_near": "N -0.19 1.69 1.05; N 1.96 -0.18 0.49; N -0.90 -1.40 -1.25; N -0.63 -1.05 1.77; Ti 1.36 -1.32 2.07; Ti -1.36 -2.48 0.54; Ti 1.79 1.75 1.51; Ti -0.59 0.63 2.82; Ti 2.85 1.08 -0.80; Al -0.51 -0.84 -3.06; N 0.55 0.66 -3.22; N -3.28 0.72 -0.68; N 1.51 0.50 3.06; Ti 0.62 2.52 -2.29; Ti 3.07 -1.79 -0.01"}, "at_the_top": {"neighbours": {"Al": {"count": 1, "shortest_Å": 3.22, "mean_Å": 3.22}, "N": {"count": 4, "shortest_Å": 2.0, "mean_Å": 2.07}, "Ti": {"count": 7, "shortest_Å": 2.84, "mean_Å": 3.13}}, "charge_e": 1.96, "volume_Å³": 14.7, "moment_μB": 0.0, "cell's_moment_μB": 0.6, "atoms_near": "N -0.09 1.70 1.06; N 1.98 -0.22 0.44; N -0.72 -1.49 -1.27; N -0.56 -1.05 1.78; Ti 1.42 -1.31 2.07; Ti -1.21 -2.52 0.55; Ti -0.47 0.63 2.84; Ti 1.90 1.71 1.48; N -2.85 0.38 -0.76; Ti 2.94 1.01 -0.82; Al -0.37 -0.88 -3.08; N 0.66 0.63 -3.23; Ti 0.75 2.47 -2.31; N 1.63 0.49 3.05; Al -2.63 -1.48 -1.88"}, "moving_most_across_the_top": "Al, 5.4 Å from the guest", "at_the_end": {"neighbours": {"Al": {"count": 2, "shortest_Å": 2.93, "mean_Å": 3.05}, "N": {"count": 4, "shortest_Å": 1.89, "mean_Å": 1.96}, "Ti": {"count": 4, "shortest_Å": 2.83, "mean_Å": 3.1}}, "charge_e": 2.26, "volume_Å³": 13.6, "moment_μB": 0.0}, "jump_Å": 2.73, "neighbours_left_behind": 9, "other_atoms_that_moved_over_1_Å": ["N 1.2"], "band": [[0.0, 0.0], [0.1, 0.24], [0.4], [1.0, -0.32], [0.9, -0.36], [1.2, -0.63], [1.3, -0.67], [1.6, -0.78], [1.7, -0.83], [2.1, -0.35], [2.7, -1.48]], "moved_with_spin": false, "rise_in_the_cell's_pressure_from_start_to_top_GPa": 0.27, "estimated_change_at_a_relaxed_volume_eV": {"barrier": 0.02}}, "notes_on_the_results": {"doubts": ["The motion across the top is chiefly that of other atoms, so the barrier of the hopping atom's own step may differ."]}}, {"hop": 2, "cell": 1, "between_sites_of": "Ti", "substitution_energy_eV": {"r²SCAN": 0.72, "PBEsol": 0.65, "RPBE": 0.64}, "activation_over_the_host's_own_atom_eV": {"r²SCAN": 0.51, "PBEsol": 0.49, "RPBE": 0.47}, "barrier_of_the_host's_own_atom_eV": {"r²SCAN": 0.92, "PBEsol": 0.98, "RPBE": 0.81}, "host_settled_by_eV": {"r²SCAN": 0.12}, "in_r²SCAN": {"with_no_vacancy": {"distance_from_the_site_Å": 0.1, "neighbours": {"Al": {"count": 2, "shortest_Å": 2.62, "mean_Å": 2.79}, "N": {"count": 4, "shortest_Å": 1.99, "mean_Å": 2.1}, "Ti": {"count": 6, "shortest_Å": 2.97, "mean_Å": 3.25}}, "charge_e": 1.43, "volume_Å³": 17.2, "moment_μB": 0.0, "cell's_moment_μB": 0.9}, "at_the_start": {"neighbours": {"Al": {"count": 2, "shortest_Å": 2.57, "mean_Å": 2.72}, "N": {"count": 4, "shortest_Å": 2.01, "mean_Å": 2.12}, "Ti": {"count": 4, "shortest_Å": 2.99, "mean_Å": 3.09}}, "charge_e": 1.28, "volume_Å³": 18.3, "moment_μB": 0.0, "cell's_moment_μB": 0.2, "atoms_near": "N -0.22 0.94 -1.76; N 1.64 -1.13 -0.30; N 1.09 0.41 1.82; N -1.28 1.67 0.90; Al -1.40 -2.14 -0.30; Al 2.67 -0.34 0.97; Ti -0.69 2.77 -0.89; Ti 1.05 -2.55 -1.41; Ti -1.01 0.95 2.79; Ti -0.64 -0.68 -3.02"}, "at_the_top": {"neighbours": {"Al": {"count": 2, "shortest_Å": 2.68, "mean_Å": 2.69}, "N": {"count": 4, "shortest_Å": 2.02, "mean_Å": 2.22}, "Ti": {"count": 5, "shortest_Å": 2.68, "mean_Å": 3.11}}, "charge_e": 1.05, "volume_Å³": 18.8, "moment_μB": 0.0, "atoms_near": "N -0.95 1.27 -1.26; N 1.39 -1.53 0.53; N 0.51 0.68 1.98; N 0.46 -1.15 -2.25; Ti 0.27 -2.57 -0.70; Al -2.10 -1.55 0.59; Al 2.14 -0.24 1.64; Ti -1.41 -0.45 -2.49; Ti -1.31 0.88 2.63; N 1.59 2.32 -1.51; Ti -1.46 2.96 -0.33; N -2.16 2.11 1.46; Al 2.10 2.63 0.37; N 3.23 1.13 0.94; Ti -0.01 2.41 -2.64"}, "moving_most_across_the_top": "the guest", "at_the_end": {"neighbours": {"Al": {"count": 2, "shortest_Å": 3.05, "mean_Å": 3.13}, "N": {"count": 4, "shortest_Å": 1.96, "mean_Å": 1.99}, "Ti": {"count": 5, "shortest_Å": 2.84, "mean_Å": 3.08}}, "charge_e": 2.13, "volume_Å³": 13.2, "moment_μB": 0.0, "cell's_moment_μB": 0.5}, "jump_Å": 2.55, "neighbours_left_behind": 4, "other_atoms_that_moved_over_1_Å": [], "band": [[0.0, 0.0], [0.0, -0.05], [0.1, 0.11], [0.5, 0.96], [1.0, 1.41], [1.5, 1.34], [2.0, 0.77], [2.3, 0.3], [2.6, 0.14], [2.5, 0.21]], "band's_warnings": ["neb_end_point"], "moved_with_spin": false, "rise_in_the_cell's_pressure_from_start_to_top_GPa": 0.59, "estimated_change_at_a_relaxed_volume_eV": {"barrier": -0.01}}}, {"hop": 3, "cell": 2, "between_sites_of": "Ti", "substitution_energy_eV": {"r²SCAN": 1.48, "PBEsol": 1.3, "RPBE": 1.32}, "activation_over_the_host's_own_atom_eV": {"r²SCAN": -0.26, "PBEsol": -0.3, "RPBE": -0.22}, "barrier_of_the_host's_own_atom_eV": {"r²SCAN": 0.62, "PBEsol": 0.72, "RPBE": 0.52}, "vacancy's_formation_energy_with_no_guest_eV": {"r²SCAN": 2.84, "PBEsol": 3.07, "RPBE": 2.36}, "in_r²SCAN": {"with_no_vacancy": {"distance_from_the_site_Å": 0.1, "neighbours": {"N": {"count": 6, "shortest_Å": 2.02, "mean_Å": 2.16}, "Ti": {"count": 7, "shortest_Å": 2.59, "mean_Å": 2.88}}, "charge_e": 2.12, "volume_Å³": 11.0, "moment_μB": 0.0, "cell's_moment_μB": 1.8}, "at_the_start": {"neighbours": {"Al": {"count": 1, "shortest_Å": 3.23, "mean_Å": 3.23}, "N": {"count": 6, "shortest_Å": 1.97, "mean_Å": 2.15}, "Ti": {"count": 6, "shortest_Å": 2.62, "mean_Å": 2.85}}, "charge_e": 2.2, "volume_Å³": 11.3, "moment_μB": 0.0, "cell's_moment_μB": 0.1, "atoms_near": "N 0.73 1.38 -1.20; N -1.15 1.51 0.77; N 0.54 -1.96 -0.39; N -1.55 -0.51 -1.37; N -1.69 -0.85 1.35; N 1.29 0.98 1.71; Ti -0.63 0.42 2.51; Ti -1.53 -2.35 0.13; Ti 0.46 2.73 0.46; Ti -0.60 0.87 -2.66; Ti -2.93 0.45 0.26; Ti -0.16 -2.03 -2.20; Al 3.03 0.63 0.93; N 0.34 -1.51 3.09; N 0.53 -0.63 -3.44"}, "at_the_top": {"neighbours": {"Al": {"count": 1, "shortest_Å": 3.07, "mean_Å": 3.07}, "N": {"count": 7, "shortest_Å": 1.93, "mean_Å": 2.31}, "Ti": {"count": 6, "shortest_Å": 2.68, "mean_Å": 2.91}}, "charge_e": 2.24, "volume_Å³": 11.5, "moment_μB": 0.0, "atoms_near": "N 0.48 1.47 -1.16; N 0.09 -2.02 -0.30; N -1.30 1.40 0.82; N -1.85 -0.44 -1.23; N 1.09 1.03 1.87; Ti -0.81 0.36 2.52; N -2.00 -0.90 1.56; N 2.66 -0.45 -0.38; Ti 0.27 2.75 0.51; Ti -0.91 0.89 -2.58; Ti -1.80 -2.31 0.33; Ti -0.54 -2.03 -2.16; Al 2.79 0.52 1.18; Ti -3.11 0.42 0.39; N 0.23 -0.61 -3.34; N 0.10 -1.54 3.21"}, "moving_most_across_the_top": "the guest", "at_the_end": {"neighbours": {"Al": {"count": 2, "shortest_Å": 3.15, "mean_Å": 3.23}, "N": {"count": 4, "shortest_Å": 1.87, "mean_Å": 1.95}, "Ti": {"count": 7, "shortest_Å": 2.99, "mean_Å": 3.27}}, "charge_e": 2.43, "volume_Å³": 12.2, "moment_μB": 0.0, "cell's_moment_μB": 0.1}, "jump_Å": 2.95, "neighbours_left_behind": 9, "other_atoms_that_moved_over_1_Å": [], "band": [[0.0, 0.0], [0.1, 0.35], [0.3, 0.62], [0.9, 0.11], [1.1, -0.09], [1.4, 0.22], [1.7, 0.25], [2.0, -0.41], [2.4, -0.88], [2.7, -1.14], [3.0, -1.15]], "band's_warnings": ["neb_end_point"], "moved_with_spin": false, "rise_in_the_cell's_pressure_from_start_to_top_GPa": -0.03, "estimated_change_at_a_relaxed_volume_eV": {"barrier": 0.0}}}, {"hop": 4, "cell": 3, "between_sites_of": "Ti", "no_binding": "The guest's places with and without the vacancy are 1.7 Å apart, so the difference between two sites might count as binding.", "substitution_energy_eV": {"r²SCAN": 1.33, "PBEsol": 1.16, "RPBE": 1.16}, "barrier_of_the_host's_own_atom_eV": {"r²SCAN": 0.59, "PBEsol": 0.45, "RPBE": 0.56}, "vacancy's_formation_energy_with_no_guest_eV": {"r²SCAN": 2.75, "PBEsol": 3.31, "RPBE": 2.3}, "in_r²SCAN": {"with_no_vacancy": {"distance_from_the_site_Å": 0.0, "neighbours": {"Al": {"count": 4, "shortest_Å": 2.76, "mean_Å": 2.93}, "N": {"count": 5, "shortest_Å": 1.92, "mean_Å": 2.06}, "Ti": {"count": 5, "shortest_Å": 2.86, "mean_Å": 3.29}}, "charge_e": 2.41, "volume_Å³": 10.6, "moment_μB": 0.0, "cell's_moment_μB": 1.2}, "at_the_start": {"neighbours": {"Al": {"count": 2, "shortest_Å": 2.89, "mean_Å": 3.1}, "N": {"count": 5, "shortest_Å": 1.97, "mean_Å": 2.08}, "Ti": {"count": 7, "shortest_Å": 2.97}}, "charge_e": 2.48, "volume_Å³": 11.7, "moment_μB": 0.0, "cell's_moment_μB": 2.5, "atoms_near": "N -0.82 1.74 -0.43; N 1.74 0.99 0.17; N -1.35 -1.42 -0.47; N 0.18 0.06 2.05; N 1.05 -1.43 -1.50; Al 1.40 1.61 1.95; Ti -0.54 -0.83 -2.80; Ti 1.19 2.78 -0.51; Ti -0.22 -2.92 -1.20; Al -3.05 -0.86 -0.94; N -0.11 -3.32 0.69; Ti 3.32 0.70 -0.78; Ti 1.40 -1.30 2.97; Al -1.23 -0.43 3.29; Al -1.96 2.89 0.60"}, "at_the_top": {"neighbours": {"Al": {"count": 1, "shortest_Å": 2.95, "mean_Å": 2.95}, "N": {"count": 6, "shortest_Å": 2.02, "mean_Å": 2.16}, "Ti": {"count": 6, "shortest_Å": 2.99, "mean_Å": 3.24}}, "charge_e": 2.58, "volume_Å³": 11.1, "moment_μB": 0.0, "cell's_moment_μB": 1.0, "atoms_near": "N -1.51 -1.08 -0.81; N 1.63 1.23 0.07; N 0.16 0.34 2.03; N -0.87 1.85 -0.58; N 0.96 -1.14 -1.60; N -0.14 -2.38 0.76; Al 1.32 1.87 1.85; Ti -0.37 -2.65 -1.33; Ti -0.70 -0.59 -2.88; Ti 1.05 2.97 -0.61; Ti 1.34 -1.05 2.88; Ti -2.07 -2.44 1.14; Al -3.21 -0.55 -1.12; Al -1.28 -0.15 3.21; Ti 3.21 0.95 -0.89; N 2.66 -1.65 1.55"}, "moving_most_across_the_top": "the guest", "at_the_end": {"neighbours": {"Al": {"count": 1, "shortest_Å": 2.96, "mean_Å": 2.96}, "N": {"count": 6, "shortest_Å": 1.99, "mean_Å": 2.15}, "Ti": {"count": 8, "shortest_Å": 2.85, "mean_Å": 3.19}}, "charge_e": 2.42, "volume_Å³": 10.9, "moment_μB": 0.0, "cell's_moment_μB": 1.4}, "jump_Å": 1.35, "neighbours_left_behind": 3, "other_atoms_that_moved_over_1_Å": [], "band": [[0.0, 0.0], [0.1, 0.11], [0.3, 0.25], [0.6, 0.24], [1.1, -0.03], [1.3, -0.21], [1.3, -0.2], [1.4, -0.28]], "moved_with_spin": false, "rise_in_the_cell's_pressure_from_start_to_top_GPa": -0.2, "estimated_change_at_a_relaxed_volume_eV": {"barrier": 0.0}}}], "run_times": ["r²SCAN relaxations and elastic bands in our DFT code, for a hop into a vacancy, 4 runs (119 atoms): 36 to 44 s each on one H200.", "searches for lower electronic states, and single points in r²SCAN, PBEsol and RPBE, in our DFT code, 6 runs (119 to 120 atoms): 34 to 154 s each on one H200.", "a search for paths on the learned potential PET-MAD-S 1.6, 4 runs (119 atoms): 554 to 856 s each on 4 vCPUs (AMD EPYC, Intel Xeon).", "r²SCAN relaxations and elastic bands in our DFT code, for a hop into a vacancy, 4 runs (119 atoms): 29 to 60 s each on one H100.", "searches for lower electronic states, and single points in r²SCAN, PBEsol and RPBE, in our DFT code, 10 runs (119 to 120 atoms): 42 to 199 s each on one H100.", "r²SCAN relaxations in our DFT code, of a guest on the host's site, 4 runs (120 atoms): 100 to 275 s each on 8 vCPUs (Intel Xeon).", "r²SCAN relaxation of an element's crystal in our DFT code, 2 runs (1 to 2 atoms): 11 to 12 s each on 8 vCPUs (AMD EPYC).", "PBEsol relaxation of an element's crystal in our DFT code, 2 runs (1 to 2 atoms): 8 s each on 8 vCPUs (AMD EPYC).", "RPBE relaxation of an element's crystal in our DFT code, 2 runs (1 to 2 atoms): 8 to 9 s each on 8 vCPUs (AMD EPYC)."]}